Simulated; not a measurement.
{"formula": "ZnMn4O8", "space_group": "R-3m", "property": "orbital make-up of the electronic states", "method": {"name": "r²SCAN+U (U = 1.7 eV on Mn), with Löwdin's projections of the states", "program": "our DFT code", "known_error": "In our tests on eleven compounds of Cr to Ni, VASP's U, which acts on other orbitals than our DFT code's, gave the d states 1 to 9 points more of the valence edge, in one made the lowest empty state another band's, and moved the d states' centre up by up to 0.4 eV and the anion's p down by up to 0.6 in the five where those were compared, while another choice of orbitals often changes a share by 10 to 60% of itself."}, "notes": ["Our DFT code projects the states on free atoms' orbitals, made orthogonal by Löwdin's method, and our own script averages over energy, so counts and shares are approximate.", "A shell's centre is the mean energy of the middle 80% of its filled states, over all its element's atoms, and its marks are the means around their 10% and 90% points. Its count includes its share of the bonds, so a formally empty shell has one too.", "What a shell has below the lowest energy that is counted, as in the 2s bands of N, O and F, is left out, so its count can be short.", "In our tests against measurement (in arXiv:1505.05245 and arXiv:2007.11150), r²SCAN put the d states of Zn and Cd 1.6 to 3.2 eV too high.", "Energies are from the valence-band top, and states are counted down to −12 eV, or −17 for Zn 3d. A shell may have gaps between its marks, so its centre is a mean and needn't be a level. Weight in a distant band can pull a mark far out, and the centre too.", "The U lowers the filled states of the shell that it acts on and raises the empty ones, so these figures depend on its size.", "The shares of the highest filled and the lowest empty state are means over any states that are degenerate with them. Those within 0.3 eV can differ, since a flatter band nearby can outweigh that state.", "The rest of the states lies in shells that aren't named, such as most elements' outer s, or in no orbital, as between the atoms. Most metals' empty p shells aren't projected on, so their neighbours' counts and shares take in part of that weight.", "The remaining notes are on the crystal's structure and ground state.", "In our tests on oxides, the gap in r²SCAN with a U missed measured ones by 0.5 eV on average, and was about as often too wide as too narrow.", "r²SCAN+U can choose the wrong magnetic order, or give one to a crystal that really has none."], "caution": "The crystal's structure or ground state is in some doubt; see the notes after the results.", "values": {"filled_shells": {"Zn 3d": {"electrons_per_atom": 9.9, "centre_eV": -6.0, "lower_mark_eV": -7.2, "upper_mark_eV": -3.9}, "Mn 3d": {"electrons_per_atom": 4.9, "centre_eV": -5.05, "lower_mark_eV": -7.6, "upper_mark_eV": -1.9}, "O 2p": {"electrons_per_atom": 5.0, "centre_eV": -4.79, "lower_mark_eV": -7.2, "upper_mark_eV": -2.6}}, "shares_within_0.3_eV_of_the_valence_band_top_percent": {"Mn 3d": 56, "O 2p": 39, "Zn 3d": 2, "the rest": 3}, "shares_within_0.3_eV_of_the_conduction_band_bottom_percent": {"Mn 3d": 52, "O 2p": 42, "the rest": 6}, "shares_of_the_highest_filled_state_percent": {"Mn 3d": 49, "O 2p": 46, "Zn 3d": 2, "the rest": 3}, "shares_of_the_lowest_empty_state_percent": {"Mn 3d": 53, "O 2p": 40, "the rest": 7}}, "structure": {"cell": {"a": 5.863, "c": 14.855}, "sites": [["Zn", "3a", 0, 0, 0], ["Mn", "3b", 0, 0, 0.5], ["Mn", "9d", 0.5, 0, 0.5], ["O", "6c", 0, 0, 0.2316], ["O", "18h", 0.1503, 0.8497, 0.098]], "relaxed_in": "r²SCAN+U (U = 1.7 eV on Mn)", "starting_structure": "a calculated one from the Alexandria database"}, "ground_state": {"method": "r²SCAN+U", "program": "our DFT code", "energy_above_hull_meV_per_atom": 102, "magnetic_order": "antiferromagnetic", "kind_of_order_is_decided_in_this_method": false}, "notes_on_the_results": {"notes": ["The remaining notes are on the crystal's structure and ground state.", "Learned potentials relaxed some other structures of this formula and put them higher, and DFT didn't calculate them, so one may still be lower.", "The magnetic order is undecided, since the lowest states are too close to rank with confidence.", "The gap depends on the order: in r²SCAN+U and on the same k-points, another state, with a net moment of 4.0 μB per formula unit, has no gap.", "The electrons with a U may settle in several states, and this is the lowest that a search found in this cell."]}, "run_times": {"this_property": ["Our DFT code, r²SCAN+U single point with density of states (26 atoms, 6×6×6 k-mesh, 11×11×11 k-mesh for the density of states, spin-polarised): 1.8 min on 16 vCPUs (AMD EPYC)."]}}